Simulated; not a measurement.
{"formula": "CuV2F12", "space_group": "P-1", "property": "one free layer's structure and bands, and the energy to peel it off the crystal", "method": {"name": "r²SCAN+rVV10, with HSE06 for the gap that is marked so", "program": "dft", "known_error": "Layers with moments or a Hubbard U are all but untested against measurement, and in our tests of r²SCAN+rVV10 on others its exfoliation energies lay within the wide scatter of measurements for three crystals and 35% under the one measurement for a fourth, the gaps of 11 monolayers were on average a fifth narrower than tunnelling spectra give on a substrate (which itself narrows them), and the ionisation energies of three dichalcogenides were within 0.15 eV of the usual values on a substrate, so that with the narrow gaps their affinities came out 0.4 to 0.6 eV too large, while wide-gap BN's ionisation energy was 1.5 eV too small. Those tests were all without HSE06."}, "notes": ["Here k is in the reciprocal vectors of the layer's cell.", "The layer's values leave out spin–orbit coupling.", "The free layer keeps the order of spins that it has within the crystal, and no other was tried.", "The shortest contact between the crystal's layers is F–F.", "The layer was relaxed with about 14 Å of vacuum between its images, keeping its symmetry, and wasn't tested for distortions or unstable vibrations. Its cell is converged to about 0.3% by its stress, with any steps made between relaxations in fixed cells.", "The space group and the ground state are the bulk crystal's, as are the sizes of the errors in the later notes, though their warnings about the method hold for the layer too.", "The remaining notes are on the crystal's structure and ground state.", "Without a U, the gap in r²SCAN+rVV10 of a compound with moments on an open d shell can be several times too narrow.", "r²SCAN+rVV10 can choose the wrong magnetic order, or give one to a crystal that really has none."], "caution": "Some of these results are doubtful; see the notes after them.", "values": {"exfoliation_energy_meV_per_Å2": 15.8, "exfoliation_energy_meV_per_atom": 23, "layer_band_gap_eV": 1.13, "layer_gap_is_direct": null, "layer_least_direct_gap_within_one_spin_eV": 1.14, "layer_least_direct_gap_at": "a point near k = (0.56, −0.19)", "layer_band_gap_hse06_eV": 3.52, "layer_ionisation_energy_eV": 8.17, "layer_electron_affinity_eV": 7.04, "layer_magnetic_order": "ferromagnetic", "layer_net_moment_μB_per_formula_unit": 1.0, "layer_thickness_between_outermost_nuclei_Å": 7.11, "layer_strain_when_freed_percent": {"least": -0.6, "greatest": 0.4}, "layer_spacing_in_the_crystal_Å": 8.13, "shortest_contact_between_layers_Å": 2.81}, "structure": {"free_layer": {"layer_group_in_its_standard_setting": "p-1", "cell": {"a": 4.81, "b": 5.149, "gamma": 117.4}, "columns": ["element", "x", "y", "height_Å", "moment_within_its_sphere_μB"], "atoms": [["Cu", 0.0, 0.0, 0.0, 0.78], ["V", 0.7284, 0.3833, -2.189, 0.0], ["V", 0.2716, 0.6167, 2.189, 0.0], ["F", 0.6446, 0.5337, -3.556, 0.0], ["F", 0.7348, 0.0975, -3.037, 0.0], ["F", 0.1283, 0.604, -2.256, 0.0], ["F", 0.3241, 0.1847, -1.741, 0.01], ["F", 0.7212, 0.6767, -1.051, 0.05], ["F", 0.7955, 0.2211, -0.579, 0.04], ["F", 0.2045, 0.7789, 0.579, 0.04], ["F", 0.2788, 0.3233, 1.051, 0.05], ["F", 0.6759, 0.8153, 1.741, 0.01], ["F", 0.8717, 0.396, 2.256, 0.0], ["F", 0.2652, 0.9025, 3.037, 0.0], ["F", 0.3554, 0.4663, 3.556, 0.0]], "relaxed_in": "r²SCAN+rVV10"}, "bulk_crystal": {"cell": {"a": 4.825, "b": 5.131, "c": 8.432, "alpha": 75.56, "beta": 87.9, "gamma": 62.92}, "sites": [["Cu", "1a", 0, 0, 0], ["V", "2i", 0.2285, 0.5108, 0.7321], ["F", "2i", 0.1705, 0.2662, 0.2781], ["F", "2i", 0.1937, 0.2551, 0.9312], ["F", "2i", 0.2068, 0.2691, 0.6307], ["F", "2i", 0.2576, 0.7393, 0.8708], ["F", "2i", 0.2849, 0.741, 0.5632], ["F", "2i", 0.3601, 0.7124, 0.2124]], "relaxed_in": "r²SCAN+rVV10", "starting_structure": "a guess, made by putting other elements into another crystal's structure, and relaxing or resizing it with learned potentials"}}, "ground_state": {"method": "r²SCAN+rVV10", "program": "dft", "energy_above_hull_meV_per_atom": 0, "magnetic_order": "ferromagnetic", "kind_of_order_is_decided_in_this_method": false}, "notes_on_the_results": {"notes": ["The layer's gap comes out indirect, with its valence top at k = (0.5, 0) and its conduction bottom at a point near k = (0.59, −0.22), but by under 0.1 eV, too little for the method to settle.", "In HSE06, by the DFT code, at the same positions and without spin–orbit coupling, the layer's gap is 3.52 eV. The crystal's gap in HSE06 is 3.49 eV.", "The remaining notes are on the crystal's structure and ground state.", "The magnetic order is undecided, since the lowest states are too close to rank with confidence."]}, "run_times": {"this_property": ["r²SCAN+rVV10 single point, 8 runs (15 atoms, spin-polarised): from 12 s (25 k-points, cell with vacuum) to 16 s (100 k-points) on 16 vCPUs (AMD EPYC), summing to 1.8 min.", "r²SCAN+rVV10 relaxation in a fixed cell, 5 runs (15 atoms, 25 k-points, spin-polarised, cell with vacuum): from 17 s (5 steps) to 19 s (6 steps) on 16 vCPUs (AMD EPYC), summing to 90 s.", "r²SCAN+rVV10 single point with band energies, 2 runs (15 atoms, 25 k-points, spin-polarised, cell with vacuum): 28 s (bands at 101 k-points) and 28 s (bands at 60 k-points) on 16 vCPUs (AMD EPYC).", "HSE06 single point with band energies, 2 runs (15 atoms, bands at 4 k-points, spin-polarised): 51 s (48 k-points) and 69 s (20 k-points, cell with vacuum) on 16 vCPUs (AMD EPYC).", "Together these used 99 vCPU-minutes."]}}